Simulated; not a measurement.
{"formula": "MnAlP", "space_group": "Pnma", "property": "Bader charges", "method": {"name": "r²SCAN, with Bader's analysis of the density", "program": "our DFT code", "known_error": "In our tests on over 100 crystals, our DFT code's and VASP's mean charges of an element differed by 0.01 e in the median, and by about 0.3 e at most, in perchlorates, where our DFT code's match a calculation with all the electrons."}, "notes": ["A Bader charge is not an oxidation state: in a salt it's usually smaller, and in an alloy it also counts how the atoms share the space.", "Our own script averages the atoms' charges, and gives any maximum of the density on a bond between two like atoms of a non-metal or metalloid to those atoms.", "Electrons between the atoms, as in an electride, count as an atom's unless the density has a maximum there.", "The remaining notes are on the crystal's structure and ground state.", "r²SCAN can give a metal moments that are too large, or that the real one lacks, and can choose the wrong order."], "caution": "The crystal's structure or ground state is in some doubt; see the notes after the results.", "values": {"mean_charges_e": {"Mn": 0.21, "Al": 1.62, "P": -1.83}, "mean_basin_volumes_Å3": {"Mn": 12.1, "Al": 7.8, "P": 19.5}}, "structure": {"cell": {"a": 6.265, "b": 3.34, "c": 7.53}, "sites": [["Mn", "4c", 0.1681, 0.25, 0.0751], ["Al", "4c", -0.0055, 0.25, 0.6543], ["P", "4c", 0.3128, 0.25, 0.3584]], "relaxed_in": "r²SCAN", "starting_structure": "a calculated one from the Alexandria database"}, "ground_state": {"method": "r²SCAN", "program": "our DFT code", "energy_above_hull_meV_per_atom": 217, "magnetic_order": "antiferromagnetic"}, "notes_on_the_results": {"notes": ["The remaining notes are on the crystal's structure and ground state.", "The crystal's relaxation moved far from the starting structure."]}, "run_times": {"this_property": ["Our DFT code, r²SCAN single point with Bader charges (12 atoms, 616 k-points, spin-polarised): 66 s on 16 vCPUs (AMD EPYC)."]}}